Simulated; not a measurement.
{"formula": "V4GeC2Sb", "space_group": "P-6m2", "property": "electric field gradients and quadrupole couplings", "method": {"name": "r²SCAN", "program": "dft", "known_error": "In our tests on 74 crystals, none a known magnet or with a U, 83 quadrupole couplings lay typically 10% from the measured ones, but small ones can be far off, and in four salts with nearly degenerate d orbitals Fe's Mössbauer splittings were mostly 1.6 to 3 times too large."}, "notes": ["The gradients are for atoms at rest. Vzz is the tensor's principal value of largest size. A coupling is the size of eQVzz/h, for the isotope's tabulated quadrupole moment Q (Stone, IAEA, INDC(NDS)-0833, 2021). A site's number counts its element's sites in the structure's order.", "Spin–orbit coupling is left out, which can move the gradients at and beside Sb. In our tests it moved some heavy elements' by next to nothing, and Bi's in Bi₂Se₃ by over half.", "The gradients are those of the magnetic state, whose order, uneven filling of the orbitals or slight distortion can give a site a gradient or an asymmetry that the structure's symmetry forbids. Where it makes a site's atoms differ, the largest is given. An NQR line leaves out the hyperfine field of that order, which would split it.", "The remaining notes are on the crystal's structure and ground state.", "r²SCAN can give a metal moments that are too large, or that the real one lacks, and can choose the wrong order."], "caution": "Some of these results are doubtful; see the notes after them.", "values": {"sites": {"V1": {"Vzz_1e21_V_per_m2": -0.25, "asymmetry": 0.0, "isotope": "51V", "quadrupole_coupling_size_MHz": 0.316, "highest_NQR_line_MHz": 0.068}, "V2": {"Vzz_1e21_V_per_m2": -0.27, "asymmetry": 0.0, "isotope": "51V", "quadrupole_coupling_size_MHz": 0.335, "highest_NQR_line_MHz": 0.072}, "Ge": {"Vzz_1e21_V_per_m2": -17.2, "asymmetry": 0.0, "isotope": "73Ge", "quadrupole_coupling_size_MHz": 81.3, "highest_NQR_line_MHz": 13.6}, "C": {"Vzz_1e21_V_per_m2": 0.17, "asymmetry": 0.0}, "Sb": {"Vzz_1e21_V_per_m2": -25.4, "asymmetry": 0.0, "Vzz_axis": "along c", "isotope": "121Sb", "quadrupole_coupling_size_MHz": 333, "highest_NQR_line_MHz": 100.0}}}, "structure": {"cell": {"a": 3.091, "c": 12.264}, "sites": [["V", "2g", 0, 0, 0.321], ["V", "2h", "1/3", "2/3", 0.1556], ["Ge", "1a", 0, 0, 0], ["C", "2i", "2/3", "1/3", 0.2401], ["Sb", "1d", "1/3", "2/3", 0.5]], "relaxed_in": "r²SCAN", "starting_structure": "a calculated one from the Open Quantum Materials Database"}, "ground_state": {"method": "r²SCAN", "program": "dft", "energy_above_hull_meV_per_atom": 86, "magnetic_order": "ferromagnetic", "kind_of_order_is_decided_in_this_method": false}, "notes_on_the_results": {"notes": ["By Löwdin's projections, Sb's p orbital along the axis of Vzz holds 1.36 electrons, and the two across it 1.07 each on average. These counts move charge from anions to cations, so they compare only between sites with like neighbours, and to about 0.03 electron. In our tests such counts followed large changes of a gradient, but not always those of about 10%.", "At V1, V2, Ge and C, a coarser mesh of k-points may change the gradient by up to a quarter, or by 0.04 × 10²¹ V/m² where it is small.", "The remaining notes are on the crystal's structure and ground state.", "The magnetic order is undecided, since the lowest states are too close to rank with confidence."]}, "run_times": {"this_property": ["r²SCAN single point with electric field gradients, 2 runs (8 atoms, spin-polarised): 53 s (2,646 k-points) and 71 s (4,732 k-points) on 16 vCPUs (AMD EPYC).", "r²SCAN single point (8 atoms, 1,024 k-points, spin-polarised): 91 s on 4 vCPUs (AMD EPYC).", "Together these used 39 vCPU-minutes."]}}